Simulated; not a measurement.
{"material": "amorphous B₅₃Si₄₇ oxynitride with 50% N", "nominal_atomic_percent": {"B": 22.19, "N": 29.06, "O": 29.06, "Si": 19.68}, "how_its_cells_were_made": "The learned potential PET-MAD-S 1.6 cooled 6 melts of about 100 atoms (starting temperature 3800 to 4300 K) at 110 to 120 K/ps, with its pressure corrected to DFT's, to 45% of their starting temperature, and then to 300 K in a few ps. VASP, in r²SCAN+rVV10 without spin, then relaxed each glass's atoms and volume at 0 K. Springs kept the hot anions from pairing. So fast a quench leaves more disorder than a real glass has, and the composition may really crystallise or unmix.", "caution": "Some of these results are doubtful; see the notes after them.", "cell": "Number 6 of 6. One cell's values scatter about the glass's.", "atoms_in_the_cell": {"B": 22, "N": 28, "O": 29, "Si": 19}, "structure": {"method": "A learned potential's quench, last relaxed in r²SCAN+rVV10 by our DFT code.", "cubic_cell_side_angstrom": 10.478, "positions_angstrom": {"B": [[6.29, 8.81, 2.08], [8.3, 1.72, 7.75], [8.21, 0.88, 3.9], [8.99, 7.3, 6.65], [4.39, 7.23, 8.22], [1.54, 4.1, 0.82], [7.15, 2.19, 0.94], [6.15, 9.69, 6.97], [2.42, 2.49, 6.87], [5.28, 7.62, 0.17], [7.99, 9.4, 5.36], [0.28, 5.65, 6.98], [4.19, 0.61, 6.49], [8.85, 5.58, 8.41], [2.84, 6.16, 6.76], [2.17, 2.47, 9.32], [10.2, 1.92, 2.64], [1.07, 3.99, 3.22], [9.09, 0.4, 9.66], [1.66, 4.53, 5.53], [2.97, 10.47, 10.08], [0.1, 0.01, 1.21]], "N": [[7.62, 8.72, 1.94], [5.17, 7.93, 1.59], [0.19, 4.78, 0.61], [7.08, 2.14, 7.15], [7.8, 3.41, 0.95], [2.75, 8.72, 3.24], [6.89, 1.45, 4.28], [5.57, 7.16, 7.41], [9.99, 4.85, 7.88], [6.28, 1.26, 0.95], [2.5, 3.68, 10.2], [4.21, 7.35, 9.69], [1.65, 5.39, 6.7], [8.38, 6.84, 7.88], [3.96, 5.68, 5.91], [5.01, 3.63, 8.84], [5.38, 9.92, 2.9], [10.08, 6.55, 6.12], [2.5, 3.32, 5.68], [6.58, 9.63, 5.6], [4.91, 4.24, 1.18], [5.37, 3.3, 5.94], [6.64, 7.56, 10.05], [2.07, 3.92, 2.12], [9.9, 10.37, 10.48], [1.54, 2.71, 8.01], [3.05, 7.27, 7.66], [1.04, 4.97, 4.33]], "O": [[0.08, 3.07, 3.28], [8.94, 1.49, 2.96], [8.66, 8.43, 5.98], [4.37, 0.62, 5.13], [3.97, 10.34, 0.53], [7.35, 5.96, 1.43], [6.73, 6.03, 5.28], [4.95, 10.31, 7.32], [9.84, 2.84, 9.65], [6.97, 9.24, 7.96], [3.35, 1.48, 7.11], [9.37, 7.19, 0.41], [0.49, 9.44, 1.94], [4.98, 7.7, 4.42], [0.45, 1.3, 1.7], [9.49, 2.16, 7.23], [8.97, 5.8, 3.79], [1.21, 6.97, 9.63], [1.32, 6.97, 1.68], [0.27, 7.73, 3.84], [8.06, 3.77, 5.24], [4.0, 1.87, 2.28], [8.31, 5.03, 9.54], [6.69, 4.38, 3.23], [8.69, 10.24, 4.53], [2.37, 9.39, 9.5], [2.54, 1.27, 9.77], [8.21, 0.88, 8.82], [4.17, 4.13, 3.72]], "Si": [[4.29, 8.36, 3.05], [0.36, 6.53, 0.49], [6.63, 4.57, 1.63], [4.17, 3.97, 10.16], [5.77, 0.14, 4.45], [5.69, 2.98, 7.56], [10.39, 3.19, 8.14], [1.3, 8.27, 2.7], [6.91, 2.66, 5.46], [7.82, 7.44, 0.87], [9.19, 4.05, 0.05], [4.88, 0.65, 1.62], [3.76, 3.48, 2.33], [2.56, 7.78, 9.24], [4.01, 4.09, 5.3], [7.64, 5.08, 4.35], [5.32, 6.73, 5.7], [10.37, 6.32, 4.46], [6.93, 7.66, 8.38]]}}, "density": {"method": "The volume that VASP's r²SCAN+rVV10 gave after the learned potential's quench.", "known_error": "It was 4% from the measured density (root mean square) in 45 oxide glasses and dense films.", "g_per_cm3": 2.35}, "thermal_conductivity": {"method": "Calculated by the harmonic theory of Allen and Feldman, in r²SCAN+rVV10 without spin, by our plane-wave PAW DFT code. That relaxed the cell's atoms again at its volume, to 0.003 eV/Å, and found its force constants by perturbation theory, at 500 eV and Γ. They were interpolated to 4×4×4 wavevectors, with the long-ranged forces of the Born charges. A mode's diffusivity sums its couplings to the others by the heat flux, and we gave that sum's delta function a Gaussian's standard deviation of 2.1 meV, which is four spacings of the lower half of the modes. The modes have Bose–Einstein statistics, and the structure is frozen at every temperature. Anharmonicity, the long free paths of sound waves, any electrons' heat and a film's interfaces are left out.", "known_error": "It usually reads low, and it failed its check on films. For about 55 bulk oxide glasses at room temperature, it gave a median 0.8 of the measured value, and 0.65 to 1.1 for eight in ten. About a quarter of those were measured as diffusivities, which we multiplied by our own heat capacities. For 19 oxide and nitride films the median was 0.8 too, but that range was 0.5 to 1.6, and it predicted the changes between one laboratory's films no better than assuming none. In–Zn and In–Ga–Zn oxides read 0.45 to 0.75, and no oxide of Hf or Zr could be checked. Other temperatures are nearly unchecked, and the cold values can be much lower still, as Si₃N₄'s was at 100 K.", "at_300_k_w_per_m_k": 1.02, "along_x_y_and_z_at_300_k_w_per_m_k": [1.14, 0.881, 1.04], "by_temperature_w_per_m_k": {"100 K": 0.42, "150 K": 0.628, "200 K": 0.791, "250 K": 0.918, "300 K": 1.02, "400 K": 1.17, "500 K": 1.26, "600 K": 1.33}}, "dielectric_response": {"method": "Perturbation theory in r²SCAN+rVV10 by our DFT code, on a shifted 2×2×2 mesh, with the ions' part from the harmonic modes at Γ. One soft mode can dominate that part in a cell.", "known_error": "These weren't themselves checked against measurements. In 356 oxide cells both constants were a median 2% above those of a method in VASP, whose static constant erred by about 25% against measured oxides. That one was 1.6 to 1.8 times too high for five of nine films with much La or Zr, and only 0.4 to 0.6 of the four highest measured constants, those of Nb₂O₅, SrTa₂O₆, LaLuO₃ and a bismuth borate.", "electronic_dielectric_constant": 2.97, "static_dielectric_constant": 5.4, "mean_born_charges_e": {"B": 2.14, "N": -2.05, "O": -1.8, "Si": 3.29}}, "notes_on_the_results": {"caution": ["In this cell, as last relaxed in r²SCAN+rVV10 by our DFT code, boron has only two neighbours within 2 Å at 2 of 22 sites. The learned potential's fast quench often leaves such atoms, which a real glass needn't have. In r²SCAN+rVV10, cells with them typically have a harmonic mode at 1,800 to 2,100 cm⁻¹, which cells without them lack."]}, "run_times": ["r²SCAN+rVV10 relaxation, perturbation theory with a field and Allen–Feldman sums in our DFT code (98 atoms): 264 s on 16 vCPUs (AMD EPYC)."]}